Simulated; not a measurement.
{"formula": "Sc2Zr3N4", "space_group": "P-3m1", "property": "band gap", "method": {"name": "HSE06, without phonons or spin–orbit coupling", "program": "dft", "known_error": "In our tests HSE06 left no gap in two magnets that are measured to have one of about 1 eV or more."}, "notes": ["The calculation keeps the crystal's symmetry, so it could miss a gap that needs orbitals or charges to order, or atoms to pair."], "caution": "The crystal's structure or ground state is in some doubt; see the notes after the results.", "structure": {"cell": {"a": 3.228, "c": 13.096}, "sites": [["Sc", "2d", "1/3", "2/3", 0.2021], ["Zr", "1a", 0, 0, 0], ["Zr", "2d", "1/3", "2/3", 0.6024], ["N", "2c", 0, 0, 0.2975], ["N", "2d", "1/3", "2/3", 0.9027]], "relaxed_in": "r²SCAN", "starting_structure": "a calculated one from the Alexandria database"}, "values": {"band_gap_eV": 0.0}, "ground_state": {"method": "r²SCAN", "program": "dft", "energy_above_hull_meV_per_atom": 36, "band_gap_eV": 0.0, "magnetic_order": "ferromagnetic", "kind_of_order_is_decided_in_this_method": false}, "notes_on_the_results": {"notes": ["Neither spin has a gap at the Fermi level in HSE06.", "The remaining notes are on the crystal's structure and ground state.", "The magnetic order is undecided, since a rougher run with opposed spins, which are slight within the atomic spheres, ended near or below parallel spins and wasn't followed up. DFT often gives a metal weak moments that the real one lacks, so this one's may not be real."]}, "run_times": {"this_property": ["HSE06 single point with band energies (9 atoms, 162 k-points, bands at 6 k-points, spin-polarised): 3.5 min on 16 vCPUs (AMD EPYC)."]}}